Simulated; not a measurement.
{"formula": "HfZrO4", "space_group": "P2_1", "property": "a dopant's or impurity's charge states, levels and formation energy", "of": {"defect": "Pt on Hf's site"}, "series": ["Guests on Hf's site in HfZrO4 (P2_1)", "Pt on Hf's site in different crystals"], "results": {"r²SCAN": {"method": {"name": "r²SCAN supercell at one k-point, searched from several starting structures in PBEsol, corrected for its size, and set against HSE06's band edges, with the energies of the states that are stable or nearly so from a larger supercell of 192 atoms", "program": "VASP 6.6.1 for the supercells and the alignment of the band edges, and our DFT code for the host's permittivities, gap in HSE06 and competing phases, with our own scripts for the search, the relaxations and the size correction", "known_error": "As it's run here, against 33 measured levels of 4d and 5d metals on a site (21 in Si or Ge), this method was 0.18 eV off on average, or 14% of the gap (35% at worst), and mostly too high, where guessing mid-gap is 26% off. Any that it didn't find in the gap (5) count as at its edge. That passed our mark. The tests of the method as it's run here weren't blind: the calculation, and our rules for which values count, were refined after results on those cases had been seen, though nothing was fitted to them. Localised holes have come out as much as 0.8 eV too deep, which for Zn in Ga₂O₃ was 108% of the measured depth. Formation energies were checked only for 8 interstitial 3d metals in Si, and were 0.43 eV (16%) from measured ones on average, and mostly too low.", "formation_energies": "They are VASP's, all lowered by 0.27 eV, which is our DFT code's difference from it on single points at a charge of −1, each with its own elements. That is because VASP's PAW files here are lighter."}, "values": {"host_band_gap_in_HSE06_eV": 5.71, "stable_charges": [2, 1, 0, -1, -2, -4], "transition_levels": [{"charges": "+2/+1", "above_valence_band_eV": null, "below_conduction_band_eV": null}, {"charges": "+1/0", "rests_on": "the carrier's orbital in the distorted cell without it, which avoids self-interaction", "above_valence_band_eV": 1.26, "below_conduction_band_eV": 4.45, "kind": "hole localised at the defect"}, {"charges": "0/-1", "above_valence_band_eV": 2.83, "below_conduction_band_eV": 2.87}, {"charges": "-1/-2", "above_valence_band_eV": 3.17, "below_conduction_band_eV": 2.54}, {"charges": "-2/-4", "above_valence_band_eV": 3.97, "below_conduction_band_eV": 1.74}], "formation_energy_with_fermi_level_at_valence_band_top_eV": {"+2": -0.29, "+1": 0.22, "0": 1.48, "-1": 4.31, "-2": 7.48, "-3": 11.67, "-4": 15.41}, "formation_energy_with_fermi_level_in_mid_gap_eV": 1.46, "growth_for_these_energies": {"favours_the_defect": "most", "chemical_potentials_from_elements_at_0_K_eV": {"Pt": 0.0, "Hf": -9.21}, "in_equilibrium_with": ["the phases into which the crystal would decompose, in its place", "O₂ gas at 1000 K and 1 bar", "elemental Pt", "solid HfO₂ from the Materials Project"]}, "unpaired_electrons": {"+2": 2, "+1": 1, "0": 0, "-1": 1, "-2": 0, "-4": 0}, "capture_of_a_carrier": {"charge_before": 0, "captures": "electron", "zero_phonon_line_eV": 2.87, "relaxation_energy_eV": 1.63, "mean_phonon_energy_meV": 56, "huang_rhys_factor": 29.2, "classical_barrier_to_nonradiative_capture_eV": 0.24, "emission_peak_if_radiative_eV": 1.25, "emission_width_at_300_K_eV": 0.8}}, "bader_charges": {"method": "Bader's partition of r²SCAN's density in our DFT code, on VASP's structures and spins, in units of e. They are usually much smaller than formal charges.", "by_the_cell's_charge": {"+2": {"guest": 1.92, "atom_that_it_replaces": 2.74, "nearest_neighbours": [{"element": "O", "count": 6, "mean_charge": -1.07, "in_the_perfect_crystal": -1.36}]}, "0": {"guest": 1.62, "atom_that_it_replaces": 2.74, "nearest_neighbours": [{"element": "O", "count": 6, "mean_charge": -1.19, "in_the_perfect_crystal": -1.36}]}, "−1": {"guest": 1.31, "atom_that_it_replaces": 2.74, "nearest_neighbours": [{"element": "O", "count": 5, "mean_charge": -1.22, "in_the_perfect_crystal": -1.36}]}, "−2": {"guest": 0.89, "atom_that_it_replaces": 2.74, "nearest_neighbours": [{"element": "O", "count": 4, "mean_charge": -1.23, "in_the_perfect_crystal": -1.36}]}, "−4": {"guest": 0.05, "atom_that_it_replaces": 2.74, "nearest_neighbours": [{"element": "O", "count": 3, "mean_charge": -1.24, "in_the_perfect_crystal": -1.35}]}}}, "second_code": {"method": "Our DFT code repeated the stable states in r²SCAN as single points on VASP's structures and spins, with its own PAW files and its own energies of the elements. It then searched each for a lower electronic state, with the spin free and the atoms held. The structures, the band edges, any change in a larger supercell and any hydrogen-like estimate are taken from the first calculation, so those aren't checked. For a localised carrier only the closed shell at its structure was repeated, since its energy is taken from that.", "levels_above_valence_band": {"(+1/0)": {"VASP_eV": 1.26, "dft_eV": 1.29, "difference_as_percent_of_the_gap": 0.5}, "(0/−1)": {"VASP_eV": 2.83, "dft_eV": 2.88, "difference_as_percent_of_the_gap": 0.8}, "(−1/−2)": {"VASP_eV": 3.17, "dft_eV": 3.17, "difference_as_percent_of_the_gap": 0.1}, "(−2/−4)": {"VASP_eV": 3.97, "dft_eV": 3.99, "difference_as_percent_of_the_gap": 0.4}}, "formation_energy_from_the_elements_in_mid_gap": {"VASP_eV": 10.94, "dft_eV": 10.67, "difference_as_percent": -2.5}, "search_by_charge": {"+2": "It found no state more than 0.05 eV lower.", "0": "It found no state more than 0.05 eV lower.", "−1": "It found no state more than 0.05 eV lower.", "−2": "It found no state more than 0.05 eV lower.", "−4": "It found no state more than 0.05 eV lower."}}, "g0w0": {"method": "Our DFT code ran G₀W₀ from r²SCAN, without spin–orbit coupling, on the host's own cell, with a k-mesh of 3×3×3, and on the defect's closed shells, with the supercell's 96 sites and one k-point. A closed shell's quasiparticle gives the level with the atoms held, and our own code corrects that for the cell's size, taking its charge as a point. VASP's energy of the relaxation that follows is added where an electron leaves, and subtracted where one arrives. A level that takes several electrons at once is the mean of its steps. These levels weren't converged in the cell's size or checked against measurements, and a d or f level can depend strongly on the functional from which G₀W₀ starts.", "host's_gap_eV": 6.01, "levels": {"(0/−1)": {"r²SCAN's_level_as_percent_of_HSE06's_gap": 50, "G₀W₀'s_level_above_its_valence_band_eV": 2.83, "as_percent_of_its_gap": 47, "steps": [{"from_charge": 0, "to_charge": -1, "G₀W₀'s_level_with_the_atoms_held_eV": 4.48, "r²SCAN's_relaxation_energy_eV": 1.63, "change_in_a_larger_supercell_eV": -0.02}]}, "(−1/−2)": {"r²SCAN's_level_as_percent_of_HSE06's_gap": 55, "G₀W₀'s_level_above_its_valence_band_eV": 3.07, "as_percent_of_its_gap": 51, "steps": [{"from_charge": -2, "to_charge": -1, "G₀W₀'s_level_with_the_atoms_held_eV": 1.12, "r²SCAN's_relaxation_energy_eV": 1.91, "change_in_a_larger_supercell_eV": 0.04}]}, "(−2/−4)": {"r²SCAN's_level_as_percent_of_HSE06's_gap": 70, "G₀W₀'s_level_above_its_valence_band_eV": 4.1, "as_percent_of_its_gap": 68, "steps": [{"from_charge": -2, "to_charge": -3, "G₀W₀'s_level_with_the_atoms_held_eV": 5.8, "r²SCAN's_relaxation_energy_eV": 1.32, "change_in_a_larger_supercell_eV": -0.04}, {"from_charge": -4, "to_charge": -3, "G₀W₀'s_level_with_the_atoms_held_eV": 2.31, "change_in_a_larger_supercell_eV": 0.03}]}}}}, "HSE06": {"method": {"name": "HSE06 supercell at one k-point, with the atoms relaxed from where r²SCAN left them after a search in PBEsol, and corrected for its size, with r²SCAN's changes of energy in a larger supercell of 192 atoms", "program": "Our DFT code, after the semilocal runs in VASP 6.6.1, with our own scripts for the search, the relaxations and the size correction", "known_error": "As it's run here, against 33 measured levels of 4d and 5d metals on a site (21 in Si or Ge), this method was 0.12 eV off on average, or 10% of the gap (32% at worst), and mostly too high, where guessing mid-gap is 26% off. Any that it didn't find in the gap (6) count as at its edge. That passed our mark. The tests of the method as it's run here weren't blind: the calculation, and our rules for which values count, were refined after results on those cases had been seen, though nothing was fitted to them. It usually binds a localised hole less deeply than the study in r²SCAN does."}, "values": {"host_band_gap_eV": 5.74, "stable_charges": [2, 1, 0, -1, -2, -4], "transition_levels": [{"charges": "+2/+1", "above_valence_band_eV": 0.27, "below_conduction_band_eV": 5.46}, {"charges": "+1/0", "above_valence_band_eV": 1.07, "below_conduction_band_eV": 4.67}, {"charges": "0/-1", "above_valence_band_eV": 2.88, "below_conduction_band_eV": 2.85}, {"charges": "-1/-2", "above_valence_band_eV": 3.1, "below_conduction_band_eV": 2.64}, {"charges": "-2/-4", "above_valence_band_eV": 4.11, "below_conduction_band_eV": 1.63}], "capture_of_a_carrier": {"charge_before": -1, "captures": "hole", "zero_phonon_line_eV": 2.88, "relaxation_energy_eV": 1.62, "mean_phonon_energy_meV": 48, "huang_rhys_factor": 33.8, "classical_barrier_to_nonradiative_capture_eV": 0.25, "emission_peak_if_radiative_eV": 1.26, "emission_width_at_300_K_eV": 0.77}}}, "DD-RSH-CAM": {"method": {"name": "DD-RSH-CAM supercell at one k-point, with the atoms relaxed from where r²SCAN left them after a search in PBEsol, and corrected for its size, with r²SCAN's changes of energy in a larger supercell of 192 atoms", "program": "Our DFT code, after the semilocal runs in VASP 6.6.1, with our own scripts for the search, the relaxations and the size correction", "known_error": "As it's run here, against 31 measured levels of 4d and 5d metals on a site (21 in Si or Ge), this method was 0.17 eV off on average, or 13% of the gap (32% at worst), and mostly too high, where guessing mid-gap is 25% off. Any that it didn't find in the gap (6) count as at its edge. That passed our mark. It gave no value for 2 more. The tests of the method as it's run here weren't blind: the calculation, and our rules for which values count, were refined after results on those cases had been seen, though nothing was fitted to them. Localised holes have come out over 1 eV too deep, which for Li in MgO is over 150% of the measured depth."}, "values": {"host_band_gap_eV": 6.72, "stable_charges": [2, 1, 0, -1, -2, -4], "transition_levels": [{"charges": "+2/+1", "above_valence_band_eV": 0.96, "below_conduction_band_eV": 5.76}, {"charges": "+1/0", "above_valence_band_eV": 1.79, "below_conduction_band_eV": 4.93}, {"charges": "0/-1", "above_valence_band_eV": 3.4, "below_conduction_band_eV": 3.32}, {"charges": "-1/-2", "above_valence_band_eV": 3.67, "below_conduction_band_eV": 3.06}, {"charges": "-2/-4", "above_valence_band_eV": 4.75, "below_conduction_band_eV": 1.97}], "capture_of_a_carrier": {"charge_before": -1, "captures": "hole", "zero_phonon_line_eV": 3.4, "relaxation_energy_eV": 1.66, "mean_phonon_energy_meV": 50, "huang_rhys_factor": 33.4, "classical_barrier_to_nonradiative_capture_eV": 0.46, "emission_peak_if_radiative_eV": 1.74, "emission_width_at_300_K_eV": 0.78}}}}, "formation_energy_from_the_elements_in_mid_gap": {"about": "The guest comes from its element at 0 K, and any atom that it replaces returns to its own, so no compound limits their chemical potentials. The Fermi level is in the middle of HSE06's gap, and each method has its own lowest charge there. The elements have r²SCAN's structures and magnetic orders in each method, but for weak moments and moves worth under 0.05 eV, and any change that r²SCAN found in a larger supercell is added in each. Unless it's noted otherwise, the r²SCAN and rev-vdW-DF2 values are VASP's, shifted by our DFT code's difference from it on single points in r²SCAN. The HSE06 value comes from the same code and supercells as its levels, with no dispersion forces. The rev-vdW-DF2 value comes from single points in VASP on r²SCAN's structures and spins, at each charge within 0.5 eV of the lowest in r²SCAN. HSE06's and rev-vdW-DF2's formation energies haven't been checked against measurements. The charge in mid-gap is −1 in r²SCAN, 0 in HSE06, −1 in rev-vdW-DF2. HSE06's value rests on elemental Hf and Pt, and a hybrid is poorly suited to a metal with partly filled d bands. The shift of VASP's values is 0.27 eV downwards.", "r²SCAN": {"program": "VASP, shifted towards our DFT code", "charge": -1, "energy_eV": 10.67}, "HSE06": {"program": "our DFT code", "charge": 0, "energy_eV": 10.51, "by_charge_with_fermi_level_at_valence_band_top_eV": {"+2": 9.18, "+1": 9.45, "0": 10.51, "−1": 13.4, "−2": 16.5, "−4": 24.72}}, "rev-vdW-DF2": {"program": "VASP, shifted towards our DFT code", "charge": -1, "energy_eV": 10.28}, "agreement": {"on_the_sign": "they agree", "spread_eV": 0.39, "spread_as_percent_of_the_mean_size": 4}}, "explaining_quantities": {"about": "These are for the first supercell, and the charges that came out stable, except those whose energy is only an estimate. Each functional relaxes from the last one's structure, and stops once it's predicted to gain under 8 meV more (16 in r²SCAN, after its first step), so distances may be a few hundredths of an Å off its own minimum, or still the last one's. One k-point can split bonds that should be equal, by as much as 6% for a soft centre in a narrow gap, and so a splitting of that size doesn't show a real distortion. A guest's move off its site may be false too. Orbitals are Kohn–Sham ones at the supercell's one k-point, which misses the band edges, and count from that functional's own valence-band top with no correction for the cell's charge, so they aren't transition levels. The nearest atoms needn't all be bonded.", "host_band_edges_on_r²SCAN's_structure_with_the_mean_potentials_aligned": {"r²SCAN": {"valence_band_top_eV": 0.0, "conduction_band_bottom_eV": 4.57}, "HSE06": {"valence_band_top_eV": -0.73, "conduction_band_bottom_eV": 4.98}}, "host_static_permittivity_in_r²SCAN_principal_values": [20.5, 24.6, 25.8], "r²SCAN": {"moments_and_shares": "within VASP's atomic spheres", "nearest_atoms_of_the_replaced_atom_Å": {"O": [2.03, 2.11, 2.13, 2.13, 2.14, 2.23, 2.25]}, "by_charge": {"+2": {"nearest_atoms_Å": {"O": [1.89, 1.96, 1.99, 1.99, 2.03, 2.04, 2.93]}, "guest_off_its_site_Å": 0.33, "largest_move_of_a_host_atom_Å": 0.37, "the_cell's_moment_μB": 2, "moment_on_the_guest_μB": 0.59, "highest_filled_orbital": {"eV": -0.06, "percent_on_the_guest": 4}, "lowest_empty_orbital": {"eV": 0.16, "percent_on_the_guest": 35}}, "+1": {"nearest_atoms_Å": {"O": [1.93, 2.0, 2.0, 2.06, 2.07, 2.93]}, "guest_off_its_site_Å": 0.34, "largest_move_of_a_host_atom_Å": 0.36, "percent_of_the_trapped_carrier_on_the_guest": 38}, "0": {"no_atom_moved_in_this_functional": true, "nearest_atoms_Å": {"O": [2.0, 2.06, 2.07, 2.11, 2.94]}, "guest_off_its_site_Å": 0.36, "largest_move_of_a_host_atom_Å": 0.35, "the_cell's_moment_μB": 0, "highest_filled_orbital": {"eV": 0.43, "percent_on_the_guest": 42}, "lowest_empty_orbital": {"eV": 3.03, "percent_on_the_guest": 54}}, "-1": {"no_atom_moved_in_this_functional": true, "nearest_atoms_Å": {"O": [2.03, 2.07, 2.07, 2.22, 2.64, 2.8]}, "guest_off_its_site_Å": 0.33, "largest_move_of_a_host_atom_Å": 0.46, "the_cell's_moment_μB": 1, "moment_on_the_guest_μB": 0.62, "highest_filled_orbital": {"eV": 1.38, "percent_on_the_guest": 55}, "lowest_empty_orbital": {"eV": 2.87, "percent_on_the_guest": 66}}, "-2": {"nearest_atoms_Å": {"O": [1.98, 2.0, 2.04, 2.05, 2.88], "Zr": [2.84], "Hf": [2.94]}, "guest_off_its_site_Å": 0.88, "largest_move_of_a_host_atom_Å": 0.41, "the_cell's_moment_μB": 0, "highest_filled_orbital": {"eV": 0.96, "percent_on_the_guest": 69}, "lowest_empty_orbital": {"eV": 4.05, "percent_on_the_guest": 47}}, "-4": {"nearest_atoms_Å": {"O": [2.35, 2.75], "Zr": [2.59, 2.72], "Hf": [2.94]}, "guest_off_its_site_Å": 1.26, "largest_move_of_a_host_atom_Å": 0.73, "the_cell's_moment_μB": 0, "highest_filled_orbital": {"eV": 1.67, "percent_on_the_guest": 56}, "lowest_empty_orbital": {"eV": 4.63, "percent_on_the_guest": 2}}}}, "HSE06": {"moments_and_shares": "Hirshfeld's and Voronoi's, in our DFT code", "nearest_atoms_of_the_replaced_atom_Å": {"O": [2.04, 2.12, 2.14, 2.14, 2.14, 2.23, 2.26]}, "by_charge": {"+2": {"nearest_atoms_Å": {"O": [1.86, 1.91, 1.96, 1.97, 2.98]}, "guest_off_its_site_Å": 0.37, "largest_move_of_a_host_atom_Å": 0.41, "the_cell's_moment_μB": 2, "moment_on_the_guest_μB": 0.64, "highest_filled_orbital": {"eV": -0.08, "percent_on_the_guest": 1}, "lowest_empty_orbital": {"eV": 1.09, "percent_on_the_guest": 35}}, "+1": {"nearest_atoms_Å": {"O": [1.92, 1.98, 1.98, 1.98, 2.04, 2.05, 2.95]}, "guest_off_its_site_Å": 0.35, "largest_move_of_a_host_atom_Å": 0.36, "the_cell's_moment_μB": 1, "moment_on_the_guest_μB": 0.28, "highest_filled_orbital": {"eV": 0.05, "percent_on_the_guest": 26}, "lowest_empty_orbital": {"percent_on_the_guest": 25}}, "0": {"nearest_atoms_Å": {"O": [1.98, 1.98, 1.99, 2.06, 2.06, 2.09, 2.96]}, "guest_off_its_site_Å": 0.35, "largest_move_of_a_host_atom_Å": 0.36, "the_cell's_moment_μB": 0, "highest_filled_orbital": {"eV": 0.41, "percent_on_the_guest": 32}, "lowest_empty_orbital": {"eV": 4.53, "percent_on_the_guest": 45}}, "-1": {"nearest_atoms_Å": {"O": [2.06, 2.07, 2.21, 2.63, 2.8]}, "guest_off_its_site_Å": 0.31, "largest_move_of_a_host_atom_Å": 0.44, "the_cell's_moment_μB": 1, "moment_on_the_guest_μB": 0.65, "highest_filled_orbital": {"eV": 1.37, "percent_on_the_guest": 46}, "lowest_empty_orbital": {"eV": 4.14, "percent_on_the_guest": 59}}, "-2": {"nearest_atoms_Å": {"O": [1.97, 1.99, 2.04, 2.91, 2.92], "Zr": [2.84]}, "guest_off_its_site_Å": 0.9, "largest_move_of_a_host_atom_Å": 0.41, "the_cell's_moment_μB": 0, "highest_filled_orbital": {"eV": 1.01, "percent_on_the_guest": 59}, "lowest_empty_orbital": {"eV": 5.52, "percent_on_the_guest": 29}}, "-4": {"nearest_atoms_Å": {"O": [2.37, 2.76], "Zr": [2.57, 2.71], "Hf": [2.93]}, "guest_off_its_site_Å": 1.27, "largest_move_of_a_host_atom_Å": 0.71, "the_cell's_moment_μB": 0, "highest_filled_orbital": {"eV": 1.97, "percent_on_the_guest": 48}, "lowest_empty_orbital": {"eV": 5.82, "percent_on_the_guest": 1}}}}, "DD-RSH-CAM": {"moments_and_shares": "Hirshfeld's and Voronoi's, in our DFT code", "nearest_atoms_of_the_replaced_atom_Å": {"O": [2.04, 2.11, 2.12, 2.12, 2.15, 2.24, 2.3]}, "by_charge": {"+2": {"nearest_atoms_Å": {"O": [1.94, 1.94, 1.98, 1.98, 1.99, 2.03, 3.0]}, "guest_off_its_site_Å": 0.4, "largest_move_of_a_host_atom_Å": 0.35, "the_cell's_moment_μB": 2, "moment_on_the_guest_μB": 0.23, "highest_filled_orbital": {"eV": -0.04, "percent_on_the_guest": 12}, "lowest_empty_orbital": {"eV": 2.76, "percent_on_the_guest": 14}}, "+1": {"nearest_atoms_Å": {"O": [1.96, 1.96, 1.98, 1.98, 2.03, 2.05, 2.99]}, "guest_off_its_site_Å": 0.38, "largest_move_of_a_host_atom_Å": 0.35, "the_cell's_moment_μB": 1, "moment_on_the_guest_μB": 0.12, "highest_filled_orbital": {"eV": 0.02, "percent_on_the_guest": 21}, "lowest_empty_orbital": {"eV": 3.54, "percent_on_the_guest": 11}}, "0": {"nearest_atoms_Å": {"O": [1.98, 1.98, 1.99, 2.06, 2.06, 2.07, 2.99]}, "guest_off_its_site_Å": 0.34, "largest_move_of_a_host_atom_Å": 0.37, "the_cell's_moment_μB": 0, "highest_filled_orbital": {"eV": 0.31, "percent_on_the_guest": 28}, "lowest_empty_orbital": {"eV": 5.62, "percent_on_the_guest": 44}}, "-1": {"nearest_atoms_Å": {"O": [2.05, 2.06, 2.19, 2.61, 2.84]}, "guest_off_its_site_Å": 0.3, "largest_move_of_a_host_atom_Å": 0.42, "the_cell's_moment_μB": 1, "moment_on_the_guest_μB": 0.67, "highest_filled_orbital": {"eV": 1.35, "percent_on_the_guest": 44}, "lowest_empty_orbital": {"eV": 5.39, "percent_on_the_guest": 58}}, "-2": {"nearest_atoms_Å": {"O": [1.97, 1.98, 2.04, 2.92, 2.94], "Zr": [2.85]}, "guest_off_its_site_Å": 0.92, "largest_move_of_a_host_atom_Å": 0.41, "the_cell's_moment_μB": 0, "highest_filled_orbital": {"eV": 1.01, "percent_on_the_guest": 59}, "lowest_empty_orbital": {"eV": 6.58, "percent_on_the_guest": 25}}, "-4": {"nearest_atoms_Å": {"O": [2.0, 2.4, 2.78], "Zr": [2.56, 2.73], "Hf": [2.95]}, "guest_off_its_site_Å": 1.26, "largest_move_of_a_host_atom_Å": 0.71, "the_cell's_moment_μB": 0, "highest_filled_orbital": {"eV": 2.17, "percent_on_the_guest": 49}, "lowest_empty_orbital": {"eV": 6.82, "percent_on_the_guest": 1}}}}}, "structure": {"host": {"relaxed_in": "r²SCAN", "relaxed_by": "our DFT code", "cell": {"a": 5.051, "b": 5.078, "c": 5.266, "beta": 90.03}, "sites": [["Hf", "2a", 0.2324, 0, 0.032], ["Zr", "2a", 0.234, 0.501, 0.4687], ["O", "2a", 0.0368, 0.2497, 0.7328], ["O", "2a", 0.0386, 0.7501, 0.7708], ["O", "2a", 0.428, 0.1385, 0.3663], ["O", "2a", 0.4337, 0.6431, 0.1328]], "starting_structure": "an ordered model of a disordered alloy, made by putting other elements into a structure from the Materials Project or the Crystallography Open Database and relaxing it with the learned potential PET-OMat"}, "defect_in_r²SCAN": {"supercell_vectors_Å": [[-0.005, 0.0, 10.532], [10.099, 0.0, 5.265], [-0.002, 10.155, 5.266]], "the_16_nearest_atoms_from_the_guest_by_charge_Å": {"+2": [["O", 1.32, 0.86, -1.05], ["O", 0.88, 0.79, 1.57], ["O", -1.33, -1.05, 1.03], ["O", 0.96, -1.73, 0.23], ["O", -1.28, 1.46, 0.6], ["O", -1.0, -0.93, -1.51], ["O", -1.27, 1.63, -2.09], ["Zr", -0.02, -2.41, 2.14], ["O", 1.7, -1.63, -2.34], ["Hf", -2.4, -2.33, -0.6], ["Zr", -0.07, 2.77, 2.04], ["Zr", -2.48, 0.19, 2.42], ["O", 0.98, 3.47, 0.29], ["Zr", 2.71, 0.17, 2.42], ["Hf", 2.73, -2.4, -0.63], ["Hf", -2.4, 2.73, -0.68]], "+1": [["O", 1.38, 0.9, -1.01], ["O", 0.89, 0.83, 1.58], ["O", 0.95, -1.74, 0.24], ["O", -1.36, -1.06, 1.03], ["O", -1.32, 1.46, 0.61], ["O", -1.03, -0.95, -1.52], ["O", -1.27, 1.64, -2.07], ["Zr", -0.03, -2.39, 2.13], ["O", 1.69, -1.64, -2.34], ["Hf", -2.41, -2.32, -0.6], ["Zr", -0.07, 2.76, 2.02], ["Zr", -2.47, 0.21, 2.4], ["Zr", 2.68, 0.19, 2.4], ["Hf", 2.7, -2.38, -0.62], ["O", 0.97, 3.52, 0.29], ["Hf", -2.4, 2.74, -0.66]], "0": [["O", 0.91, 0.88, 1.55], ["O", 0.96, -1.75, 0.23], ["O", -1.4, -1.04, 1.01], ["O", -1.02, -0.94, -1.53], ["O", 1.53, 0.91, -1.05], ["O", -1.34, 1.5, 0.64], ["O", -1.28, 1.66, -2.06], ["Zr", -0.03, -2.34, 2.1], ["O", 1.69, -1.64, -2.35], ["Hf", -2.42, -2.29, -0.59], ["Zr", -2.45, 0.25, 2.38], ["Zr", -0.07, 2.78, 2.01], ["Zr", 2.67, 0.23, 2.39], ["Hf", 2.71, -2.35, -0.62], ["O", 0.96, 3.55, 0.28], ["Hf", -2.41, 2.76, -0.65]], "-1": [["O", 1.51, 0.92, -0.98], ["O", 0.81, 0.95, 1.61], ["O", -1.07, -0.95, -1.49], ["O", -1.47, -0.98, 1.08], ["O", 0.84, -2.02, 0.4], ["O", -1.76, 1.65, 1.08], ["O", -1.33, 1.66, -1.83], ["O", 1.59, -1.64, -2.23], ["Zr", -0.16, -2.31, 2.21], ["Hf", -2.48, -2.25, -0.46], ["Zr", -0.22, 2.8, 2.13], ["Hf", 2.59, -2.36, -0.5], ["Zr", 2.53, 0.26, 2.5], ["Zr", -2.53, 0.3, 2.51], ["O", 0.84, 3.55, 0.4], ["Zr", 2.49, 0.24, -2.76]], "-2": [["O", 1.76, -0.12, -0.9], ["O", 0.95, -0.12, 1.76], ["O", -1.64, 0.42, 1.13], ["O", -1.09, 0.43, -1.68], ["Zr", -0.04, 1.69, 2.29], ["O", -1.11, -2.19, -1.5], ["Hf", -2.39, 1.68, -0.37], ["O", 1.15, 2.65, 0.62], ["O", -1.53, -2.26, 1.29], ["Hf", 2.67, 1.68, -0.34], ["O", 0.98, -3.09, 0.55], ["O", -0.99, 2.96, -1.37], ["Zr", -0.02, 1.7, -3.0], ["O", -1.36, 2.95, 1.2], ["O", -3.45, -0.11, -0.89], ["O", 1.7, 2.35, -2.09]], "-4": [["O", -0.14, -1.98, -0.38], ["O", 0.43, 1.75, 0.92], ["O", 0.77, 1.37, -1.75], ["Zr", 1.74, 0.39, 1.88], ["Zr", -0.94, -2.04, 1.53], ["O", -2.52, -0.92, 0.58], ["Hf", 1.77, -2.1, -1.05], ["O", 0.84, -1.49, 2.47], ["O", 2.86, -0.84, 0.54], ["O", -1.97, -0.81, -2.19], ["O", -2.41, 1.89, 0.48], ["O", 0.84, -1.39, -2.81], ["O", 2.89, 1.73, 0.26], ["Hf", 1.68, 2.96, -0.97], ["Zr", -0.96, 3.12, 1.54], ["O", -2.09, 1.9, -2.42]]}}}, "notes": {"on all the methods": ["Charges from +2 to −4 were calculated, in a supercell of 96 atoms whose images lie 10.5 Å apart. There, at one mean-value k-point, away from Γ, VASP relaxed 147 defect structures with PBEsol, and then, with r²SCAN, the best at each charge that the defect held. A relaxation stops, often at its first step in the second functional, once it is predicted to gain under 4 meV more in the first or 8 meV in the second (16 after its first step), and that gain is counted. One that runs out of steps may have up to 50 meV left. The size correction (after Kumagai and Oba) uses a static permittivity of 20 to 26 by axis. Of the structures in PBEsol, 68 began from random distortions, at charges of +2, +1, 0, −1, −2, −3 and −4. Where PBEsol left other forms near the best there, the lowest few were relaxed in r²SCAN too. Last, 14 in PBEsol began from the best structure of a nearby charge. That stage found no clearly lower state that is counted. Since the first supercell's size can decide between close structures, two more of them, at charges of −2 and −4, were relaxed in r²SCAN in a larger one too. No clearly lower state came of that.", "An electron that might trap itself beside it wasn't sought.", "Only the nearest neighbours are listed, so longer bonds may be left out.", "Every value leaves out spin–orbit coupling, which in r²SCAN narrows the host's gap by 0.03 eV (1%). It is strong in the 5d shell of Pt, so any level or spin that involves that shell is less sure.", "The host was relaxed with its symmetry kept. On a coarser k-mesh that both codes took, VASP's gap with the supercell's PAW files differs from our DFT code's in HSE06 by −0.027 eV (−0.5%), and in DD-RSH-CAM by −0.045 eV (−0.7%). The conduction-band bottom is set by our DFT code's gap, so depths below it from VASP's cells would change by as much against VASP's own.", "DD-RSH-CAM's share of exact exchange comes from the electronic permittivity in r²SCAN, and wasn't made self-consistent. Fitted to the screening in the random-phase approximation on r²SCAN's bands, its inverse range is 1.51 Å⁻¹.", "The search can still miss a lower structure. In 91 settled defects of a random sample, twelve further random starting structures at each charge that they held lowered the least energy at some Fermi level by over 0.1 eV in 11, in r²SCAN's first supercell. The median of those falls was 0.4 eV (17% of the gap), and the largest 1.9 eV. Counting unstable charges too, 27 of 424 states fell by over 0.1 eV. This record's values include no such further random structures.", "To scale any error here, 0.1 eV is 1.8% of this crystal's gap in HSE06. The tests and other runs of ours that the methods' notes cite mostly used earlier builds of the programs."], "on r²SCAN": ["Aligned by the mean electrostatic potential, HSE06's valence-band top lies 0.73 eV below r²SCAN's, and its conduction-band bottom 0.41 eV above r²SCAN's, whose gap is 4.57 eV with the supercell's settings. Unless it is said below, a deep level stays put while those edges move, so its depth changes by that edge's shift.", "With r²SCAN, VASP also relaxed the states that are stable or nearly so in a larger supercell, of 192 atoms whose images lie 14.3 Å apart, and corrected them likewise. That changed their energies by +0.09 eV at +2, +0.03 eV at +1, +0.03 eV at +1 with the hole trapped, +0.01 eV at 0, −0.01 eV at −1, +0.03 eV at −2, −0.01 eV at −3 and +0.01 eV at −4. The results include those changes, while the structures and the relaxation that follows a capture are the first cell's. Any other charge takes the change of the nearest one that was repeated without a trapped carrier. Counting from the valence-band top, the first cell alone gave (+2/+1) unsettled at 0.58 eV; (+1/0) at 1.28 eV; (0/−1) at 2.85 eV; (−1/−2) at 3.12 eV; (−2/−4) at 3.97 eV.", "The level (+2/+1) isn't settled, since if the localised hole comes out too deep, it comes out too near the valence band. The crossing (+2/0) doesn't depend on that, and lies 0.89 eV above the valence-band top. At the level (+1/0) the hole is localised on and around one O (one with 1 Hf, 1 Pt and 1 Zr neighbours). Its energy is taken from the orbital that it empties, in the distorted cell with that orbital filled, since r²SCAN would spread it out, and moves with the valence-band top from r²SCAN to HSE06. The level (−2/−4) takes more than one electron at once (negative U), and there the charge −3 lies 0.23 eV higher.", "At a charge of 0, it has 6 O at 2.00 to 2.11 Å, where Hf had 7 O at 2.03 to 2.25 Å (of which 1 O is now 2.94 Å away), and lies 0.4 Å off the site. At a charge of +2, with two unpaired electrons and 60% of the atoms' spin on one Pt and one O, it has 6 O at 1.89 to 2.04 Å, where Hf had 7 O at 2.03 to 2.25 Å (of which 1 O is now 2.93 Å away), and lies 0.3 Å off the site. At a charge of −2, it has 4 O at 1.98 to 2.05 Å, where Hf had 7 O at 2.03 to 2.25 Å (of which 3 O are now 2.88 to 3.29 Å away), and lies 0.9 Å off the site. At a charge of +1 the defect has the localised hole. 43% of its orbital is on one O, with 38% on one Pt nearby. The O's bond to Pt, of 2.07 Å, shortens by 0.13 Å, its bond to Hf, of 2.16 Å, lengthens by 0.16 Å, and its bond to Zr, of 2.21 Å, lengthens by 0.22 Å. The O moves 0.20 Å relative to those neighbours.", "These energies put the crystal 19 meV per atom above its competing phases of other formulas, which is within the functional's error, so it is taken as level with them, which narrows the chemical potentials' range or fixes them.", "At a charge of 0 the defect can capture an electron from the conduction-band bottom, which frees 2.87 eV. The atoms then move, by 3.9 amu^½ Å in mass-weighted distance, and give 1.63 eV to phonons, so the emission peaks at 1.25 eV. Of that relaxation, 0.29 eV is the correction for the cell's size, mostly for the ions' polarisation beyond it. The motion and its forces are only those within the cell. By the forces that set off that motion, the phonons' mean energy is 56 meV, and so the Huang–Rhys factor is 29. That makes the band 0.71 eV wide at half its height in the cold, and 0.80 eV at 300 K. The two states' parabolas cross 0.24 eV up, which is the classical barrier to capture without light. Any error in HSE06's gap passes into these energies. Stiff modes rule the phonons' mean energy, so the Huang–Rhys factor is a lower bound. This isn't the light of a transition within Pt's own d or f shells, which wasn't calculated. The electron is taken from its band's edge, though by this method it first traps itself in this crystal, by 0.38 eV, which would lower the zero-phonon line by as much. In our tests of an earlier version of this method in GaN, emission peaks were 0.15 to 0.9 eV too low, or 4 to 26% of its gap.", "Where Pt has a partly filled d or f shell, its levels are less sure, since r²SCAN misplaces such a shell.", "By this method a hole also traps itself in the perfect crystal, by 0.58 eV, so no more than the rest of its depth binds it to the defect.", "These numbers aren't settled, and are only for information. Counted from the valence-band top, the runs put the level (+2/+1) at 0.52 eV.", "O₂ is taken as no richer than at 1000 K and 1 bar, and all else is at 0 K. With the Fermi level less than 0.15 eV above the valence-band top, or less than 1.97 eV below the conduction-band bottom, its energy is below zero, so it would form until it had pushed the Fermi level back.", "HSE06 often makes so wide a gap too narrow, by a few tenths of an eV or, in the widest, by over 2 eV, so levels may lie further from one edge or both than is given, and one just inside the true gap may be missed. The edges' error also passes into the formation energies of charged states, and of those with a shallow or localised carrier.", "The chemical potentials rest on energies at 0 K in r²SCAN, by our DFT code, of the elements, the host and any competing phases, each relaxed within its symmetry and searched for lower magnetic states in small cells. Those phases were picked from lists of known and predicted crystals by earlier calculations and learned potentials' estimates, so one may have been missed. Unmeasured cells that seem to be only the host with a little of the guest weren't counted."], "on HSE06": ["Our DFT code then relaxed the perfect cell and eight of the defect's structures in HSE06, on the same lattice. The perfect cell's atoms moved by up to 0.02 Å, which gained 0.13 eV, and the defect's structures were given the same moves beforehand. The valence-band top and the gap of 5.74 eV are HSE06's by our DFT code for the crystal's own cell, whose atoms were relaxed likewise, but on a k-mesh and with its symmetry kept. That widened the gap by 0.03 eV.", "At each structure's end our DFT code searched for a lower electronic state, with the net spin free. The atoms were held in that search, so it can miss a state that is lower only once they have moved. For the states that count it found none more than 0.03 eV lower.", "With r²SCAN, VASP also relaxed the states that are stable or nearly so in a larger supercell, of 192 atoms whose images lie 14.3 Å apart, and corrected them likewise. That changed their energies by +0.09 eV at +2, +0.03 eV at +1, +0.01 eV at 0, −0.01 eV at −1, +0.03 eV at −2, −0.01 eV at −3 and +0.01 eV at −4. HSE06 wasn't run in that cell, and its energies at those charges are given the same changes. Any other charge takes the change of the nearest one that was repeated without a trapped carrier. Where its own hole is spread and not trapped, that state takes the change of the one without it.", "As the Fermi level rises through the gap, the defect's charge goes from +2 to +1, then 0, then −1, then −2, then −4. (+2/+1) lies 0.27 eV above the valence-band top and 5.46 eV below the conduction-band bottom. (+1/0) lies 1.07 eV above the valence-band top and 4.67 eV below the conduction-band bottom. (0/−1) lies 2.88 eV above the valence-band top and 2.85 eV below the conduction-band bottom. (−1/−2) lies 3.10 eV above the valence-band top and 2.64 eV below the conduction-band bottom. (−2/−4) lies 4.11 eV above the valence-band top and 1.63 eV below the conduction-band bottom. It takes more than one electron at once (negative U), and there the charge −3 lies 0.31 eV higher.", "Counting from the valence-band top, the study from r²SCAN's energies, in HSE06's gap of 5.71 eV on r²SCAN's structure, has (+2/+1) unsettled at 0.52 eV; (+1/0) at 1.26 eV; (0/−1) at 2.83 eV; (−1/−2) at 3.16 eV; (−2/−4) at 3.97 eV. That study's energy at a charge of +1 isn't plain r²SCAN's, whose self-interaction tends to spread a carrier. The trapped hole's energy is taken from its orbital, as calculated in the same structure without that carrier.", "At a charge of 0, it has 6 O at 1.98 to 2.09 Å, where Hf had 7 O at 2.04 to 2.26 Å (of which 1 O is now 2.96 Å away), and lies 0.4 Å off the site. At a charge of +1, with one unpaired electron and 85% of the atoms' spin on one O and one Pt, it has 6 O at 1.92 to 2.05 Å, where Hf had 7 O at 2.04 to 2.26 Å (of which 1 O is now 2.95 Å away), and lies 0.3 Å off the site. At a charge of −2, it has 4 O at 1.97 to 2.04 Å, where Hf had 7 O at 2.04 to 2.26 Å (of which 3 O are now 2.91 to 3.30 Å away), and lies 0.9 Å off the site.", "The defect's own relaxation in HSE06 gained 0.14 eV at +2, 0.06 eV at +1, 0.05 eV at 0, 0.02 eV at −1, 0.03 eV at −2, 0.02 eV at −3 and 0.03 eV at −4. With self-interaction taken out, the study in r²SCAN traps a hole 1.26 eV from the valence-band top, at a charge of +1. Methods can differ by half an eV or more on such a carrier, even on one structure.", "At a charge of −1 the defect can capture a hole from the valence-band top, which frees 2.88 eV. The atoms then move, by 4.1 amu^½ Å in mass-weighted distance, and give 1.62 eV to phonons, so the emission peaks at 1.26 eV. Of that relaxation, 0.30 eV is the correction for the cell's size, mostly for the ions' polarisation beyond it. The motion and its forces are only those within the cell. By the forces that set off that motion, the phonons' mean energy is 48 meV, and so the Huang–Rhys factor is 34. That makes the band 0.66 eV wide at half its height in the cold, and 0.77 eV at 300 K. The two states' parabolas cross 0.25 eV up, which is the classical barrier to capture without light. Any error in HSE06's gap passes into these energies. Stiff modes rule the phonons' mean energy, so the Huang–Rhys factor is a lower bound. This isn't the light of a transition within Pt's own d or f shells, which wasn't calculated. This hybrid's light, as it's calculated here, wasn't checked against measurement.", "Where Pt has a partly filled d or f shell, its levels are less sure, since its starting structures and spins come from semilocal functionals, and a hybrid too can misplace such a shell. That near the valence-band top, and at so high a charge, (+2/+1) may not lie in the gap at all, given the error of the correction for the cell's size.", "The charge −1 is stable by only 0.11 eV, which is within this method's error, so it may not be stable at all. In the study in r²SCAN, the last hole at a charge of +2 is bound hardly more deeply, if at all, than one that traps itself in the perfect crystal, which gains 0.58 eV with its self-interaction avoided. So it may belong or pass to the host, and that charge may not be stable. HSE06 often makes so wide a gap too narrow, by a few tenths of an eV or, in the widest, by over 2 eV, so levels may lie further from one edge or both than is given, and one just inside the true gap may be missed.", "The search can miss holes that are trapped on separate anions, and the hybrid was given a further start for them only where its notes say so, on one choice of atoms. So a state with several holes may lie lower than any here, by some tenths of an eV or more, which would move or add levels on the valence band's side."], "on DD-RSH-CAM": ["Our DFT code then relaxed the perfect cell and eight of the defect's structures in DD-RSH-CAM, on the same lattice. The perfect cell's atoms moved by up to 0.06 Å, which gained 0.25 eV, and the defect's structures were given the same moves beforehand. The valence-band top and the gap of 6.72 eV are DD-RSH-CAM's by our DFT code for the crystal's own cell, whose atoms were relaxed likewise, but on a k-mesh and with its symmetry kept. That widened the gap by 0.06 eV. DD-RSH-CAM's share of exact exchange falls from 100% at short range to 20% at long range, which is the inverse of the crystal's electronic permittivity, and is half way between at 0.3 Å. Where a band edge is made of d levels whose shell isn't full, DD-RSH-CAM's gap can be far too wide: by 1 to 3 eV in the monoxides from MnO to NiO (Liu et al., 2020, J. Phys.: Condens. Matter 32, 015502). In our tests it is 0.7 eV too wide in TiO₂, whose shell is empty, and in LiCoO₂, whose cobalt has no moment, it is 6.5 eV where HSE06 gives 4.2.", "At each structure's end our DFT code searched for a lower electronic state, with the net spin free. The atoms were held in that search, so it can miss a state that is lower only once they have moved. For the states that count it found none more than 0.03 eV lower.", "With r²SCAN, VASP also relaxed the states that are stable or nearly so in a larger supercell, of 192 atoms whose images lie 14.3 Å apart, and corrected them likewise. That changed their energies by +0.09 eV at +2, +0.03 eV at +1, +0.01 eV at 0, −0.01 eV at −1, +0.03 eV at −2, −0.01 eV at −3 and +0.01 eV at −4. DD-RSH-CAM wasn't run in that cell, and its energies at those charges are given the same changes. Any other charge takes the change of the nearest one that was repeated without a trapped carrier. Where its own hole is spread and not trapped, that state takes the change of the one without it.", "As the Fermi level rises through the gap, the defect's charge goes from +2 to +1, then 0, then −1, then −2, then −4. (+2/+1) lies 0.96 eV above the valence-band top and 5.76 eV below the conduction-band bottom. (+1/0) lies 1.79 eV above the valence-band top and 4.93 eV below the conduction-band bottom. (0/−1) lies 3.40 eV above the valence-band top and 3.32 eV below the conduction-band bottom. (−1/−2) lies 3.67 eV above the valence-band top and 3.06 eV below the conduction-band bottom. (−2/−4) lies 4.75 eV above the valence-band top and 1.97 eV below the conduction-band bottom. It takes more than one electron at once (negative U), and there the charge −3 lies 0.23 eV higher.", "Counting from the valence-band top, the study from r²SCAN's energies, in HSE06's gap of 5.7 eV, has (+2/+1) unsettled at 0.52 eV; (+1/0) at 1.26 eV; (0/−1) at 2.83 eV; (−1/−2) at 3.16 eV; (−2/−4) at 3.97 eV. That puts (+1/0) 4.45 eV, (0/−1) 2.87 eV, (−1/−2) 2.54 eV and (−2/−4) 1.74 eV below HSE06's conduction-band bottom. That study's energy at a charge of +1 isn't plain r²SCAN's, whose self-interaction tends to spread a carrier. The trapped hole's energy is taken from its orbital, as calculated in the same structure without that carrier.", "At a charge of 0, it has 6 O at 1.98 to 2.07 Å, where Hf had 7 O at 2.04 to 2.30 Å (of which 1 O is now 2.99 Å away), and lies 0.3 Å off the site. At a charge of +1, with one unpaired electron and 79% of the atoms' spin on one O, it has 6 O at 1.96 to 2.05 Å, where Hf had 7 O at 2.04 to 2.30 Å (of which 1 O is now 2.99 Å away), and lies 0.4 Å off the site. At a charge of +2, with two unpaired electrons and 79% of the atoms' spin on two O, it has 6 O at 1.94 to 2.03 Å, where Hf had 7 O at 2.04 to 2.30 Å (of which 1 O is now 3.00 Å away), and lies 0.4 Å off the site. At a charge of −2, it has 4 O at 1.97 to 2.04 Å, where Hf had 7 O at 2.04 to 2.30 Å (of which 3 O are now 2.94 to 3.29 Å away), and lies 0.9 Å off the site.", "The defect's own relaxation in DD-RSH-CAM gained 0.49 eV at +2, 0.26 eV at +1, 0.08 eV at 0, 0.05 eV at −1, 0.06 eV at −2, 0.07 eV at −3 and 0.08 eV at −4. With self-interaction taken out, the study in r²SCAN traps a hole 1.26 eV from the valence-band top, at a charge of +1. Methods can differ by half an eV or more on such a carrier, even on one structure.", "At a charge of −1 the defect can capture a hole from the valence-band top, which frees 3.40 eV. The atoms then move, by 4.1 amu^½ Å in mass-weighted distance, and give 1.66 eV to phonons, so the emission peaks at 1.74 eV. Of that relaxation, 0.31 eV is the correction for the cell's size, mostly for the ions' polarisation beyond it. The motion and its forces are only those within the cell. By the forces that set off that motion, the phonons' mean energy is 50 meV, and so the Huang–Rhys factor is 33. That makes the band 0.68 eV wide at half its height in the cold, and 0.78 eV at 300 K. The two states' parabolas cross 0.46 eV up, which is the classical barrier to capture without light. Any error in DD-RSH-CAM's gap passes into these energies. Stiff modes rule the phonons' mean energy, so the Huang–Rhys factor is a lower bound. This isn't the light of a transition within Pt's own d or f shells, which wasn't calculated. This hybrid's light, as it's calculated here, wasn't checked against measurement.", "Where Pt has a partly filled d or f shell, its levels are less sure, since its starting structures and spins come from semilocal functionals, and a hybrid too can misplace such a shell.", "In the study in r²SCAN, the last hole at a charge of +2 is bound hardly more deeply, if at all, than one that traps itself in the perfect crystal, which gains 0.58 eV with its self-interaction avoided. So it may belong or pass to the host, and that charge may not be stable.", "The search can miss holes that are trapped on separate anions, and the hybrid was given a further start for them only where its notes say so, on one choice of atoms. So a state with several holes may lie lower than any here, by some tenths of an eV or more, which would move or add levels on the valence band's side."]}, "run_times": ["HSE06 single point, with a search for lower states, in our DFT code, 2 runs (96 atoms): 774 to 840 s each on 8 vCPUs (AMD EPYC, Intel Xeon).", "HSE06 relaxation, with a search for lower states, in our DFT code, 9 runs (96 atoms): 505 to 6,786 s each on 8 vCPUs (AMD EPYC, Intel Xeon).", "HSE06 band edges of the host in our DFT code (12 atoms): 17 s on 16 vCPUs (AMD EPYC).", "HSE06 relaxation of the host's own cell in our DFT code (12 atoms): 60 s on 8 vCPUs (Intel Xeon).", "HSE06 band edges of the host in our DFT code (12 atoms): 54 s on 8 vCPUs (Intel Xeon).", "DD-RSH-CAM single point, with a search for lower states, in our DFT code, 2 runs (96 atoms): 844 to 1,252 s each on 8 vCPUs (AMD EPYC, Intel Xeon).", "DD-RSH-CAM relaxation, with a search for lower states, in our DFT code, 9 runs (96 atoms): 1,147 to 5,429 s each on 8 vCPUs (AMD EPYC, Intel Xeon).", "DD-RSH-CAM band edges of the host in our DFT code (12 atoms): 31 s on 16 vCPUs (AMD EPYC).", "DD-RSH-CAM relaxation of the host's own cell in our DFT code (12 atoms): 119 s on 8 vCPUs (AMD EPYC).", "DD-RSH-CAM band edges of the host in our DFT code (12 atoms): 67 s on 8 vCPUs (AMD EPYC).", "HSE06 single point of a reference in our DFT code, 2 runs (1 to 2 atoms): 17 to 61 s each on 8 vCPUs (AMD EPYC).", "r²SCAN single point, with a search for lower states, in our DFT code, 7 runs (96 atoms): 71 to 414 s each on 8 vCPUs (AMD EPYC, Intel Xeon).", "r²SCAN single point of a reference in our DFT code, 2 runs (1 to 2 atoms): 3 to 6 s each on 8 vCPUs (AMD EPYC).", "G₀W₀ of the host in our DFT code (12 atoms): 37 s on 16 vCPUs (Intel Xeon).", "G₀W₀ of a doped supercell in our DFT code, 3 runs (96 atoms): 114 to 162 s each on 16 vCPUs (AMD EPYC)."]}